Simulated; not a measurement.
{"formula": "HBr", "space_group": "Cmc2_1", "property": "band gap under pressure", "method": {"name": "r²SCAN+rVV10, from cells of slightly less and more volume with the shape and atoms relaxed, at 0 K", "program": "dft", "known_error": "In our tests of r²SCAN on nine mostly stiff crystals without moments, the gap's dE/d ln V was on average 1.0 eV from the measured one and its dE/dP 7 meV per GPa, though a soft crystal's error per GPa can be many times that."}, "notes": ["Its molecules, chains or layers are only weakly bound to one another, so the modulus, and any slope per GPa, is rough.", "The remaining notes are on the crystal's structure and ground state.", "In a crystal of molecules, the gap in r²SCAN+rVV10 was typically 35 to 45% narrower than by G₀W₀ in our tests."], "caution": "Some of these results are doubtful; see the notes after them.", "values": {"gap_slope_with_pressure_meV_per_GPa": -16.7, "gap_slope_with_log_volume_eV": 0.12, "least_direct_gap_slope_with_log_volume_eV": 0.12, "hydrostatic_bulk_modulus_GPa": 7.4}, "structure": {"cell": {"a": 6.11, "b": 5.225, "c": 5.385}, "sites": [["H", "4a", 0, 0.0599, 0], ["Br", "4a", 0, 0.2573, 0.1896]], "relaxed_in": "r²SCAN+rVV10", "starting_structure": "a measured one, of the deuterated compound, from the Crystallography Open Database"}, "ground_state": {"method": "r²SCAN+rVV10", "program": "dft", "energy_above_hull_meV_per_atom": 0, "band_gap_eV": 5.15, "magnetic_order": "none"}, "notes_on_the_results": {"notes": ["With 2% less and more volume (steps of 0.02 in ln V), and the shape and atoms relaxed, the pressure changes by +0.16 and −0.14 GPa, which is a bulk modulus of 7.4 GPa. Each 1% of volume changes a by 0.45%, b by 0.28% and c by 0.26%.", "The r²SCAN+rVV10 gap changes by −2 meV when squeezed and by +3 meV when stretched, so dE/d ln V is 0.12 eV and dE/dP is −16.7 meV per GPa.", "The gap stays direct, so the least direct gap has nearly the same slope.", "A slope of under 1 eV in the volume is within the method's error, so even its sign is unsure.", "The remaining notes are on the crystal's structure and ground state.", "Its volume ends 8% smaller than in the measured structure from which it began. The calculation leaves out thermal and zero-point expansion."]}, "run_times": {"this_property": ["r²SCAN+rVV10 relaxation in a fixed cell, 6 runs (4 atoms, 432 k-points): from 11 s (1 step) to 19 s (4 steps) on 4 vCPUs (Intel Xeon), summing to 83 s.", "r²SCAN+rVV10 single point with band energies, 3 runs (4 atoms, 108 k-points, bands at 66 k-points): 7 to 10 s each on 4 vCPUs (Intel Xeon), summing to 24 s.", "Together these used 7.1 vCPU-minutes."]}}